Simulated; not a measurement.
{"formula": "RbKSn2Sb2", "space_group": "P3m1", "property": "band gap", "method": {"name": "HSE06, without phonons or spin–orbit coupling, but for the values that name the coupling", "program": "dft", "known_error": "In our tests on 27 semiconductors to which it gave under 1 eV, HSE06 missed the measured gap by 0.2 eV on average."}, "notes": ["HSE06's band edges were sought on its k-mesh, at points where the ground state's bands lie at or near their edges, and where its own levels pointed to a narrower gap. So a place that symmetry doesn't fix is usually taken from those bands, and is only rough.", "The change that spin–orbit coupling makes to the gap is from HSE06 made self-consistent with it.", "In our tests on 16 gaps under 4 eV, HSE06 with the coupling was 0.2 eV narrower than measured on average, and it can be 1 eV narrower in an ionic crystal.", "Coordinates of k are in the reciprocal axes of the conventional cell."], "values": {"band_gap_eV": 0.72, "gap_type": "indirect, but nearly direct", "valence_top_at": "near k = (0.03, 0.02, 0)", "conduction_bottom_at": "Γ", "least_direct_gap_eV": 0.73, "least_direct_gap_at": "Γ", "band_gap_with_spin_orbit_eV": 0.58, "gap_type_with_spin_orbit": "indirect", "least_direct_gap_with_spin_orbit_eV": 0.63}, "structure": {"cell": {"a": 4.4, "c": 13.259}, "sites": [["Rb", "1a", 0, 0, 0], ["K", "1b", "1/3", "2/3", 0.5003], ["Sn", "1c", "2/3", "1/3", 0.2091], ["Sn", "1c", "2/3", "1/3", 0.6963], ["Sb", "1a", 0, 0, 0.3158], ["Sb", "1b", "1/3", "2/3", 0.803]], "relaxed_in": "r²SCAN+rVV10", "starting_structure": "a calculated one from the Open Quantum Materials Database"}, "ground_state": {"method": "r²SCAN+rVV10", "program": "dft", "energy_above_hull_meV_per_atom": 0, "band_gap_eV": 0.56, "band_gap_with_spin_orbit_eV": 0.44, "magnetic_order": "none"}, "notes_on_the_results": {"notes": ["At their nearest, the two edges' k-points lie 0.08 Å⁻¹ apart."]}, "run_times": {"this_property": ["HSE06 single point with band energies, 2 runs (6 atoms): 19 s (36 k-points, bands at 2 k-points) and 28 s (72 k-points, bands at 1 k-point) on 16 vCPUs (Intel Xeon).", "HSE06+SOC single point with band energies (6 atoms, 36 k-points, bands at 2 k-points): 2.9 min on 16 vCPUs (Intel Xeon).", "Together these used 59 vCPU-minutes."]}}